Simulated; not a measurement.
{"formula": "NdTmS3", "space_group": "P2_1/m", "property": "refractive index and optical absorption", "method": {"name": "r²SCAN by independent particles, moved to HSE06's gap, without excitons, local fields, phonons or spin–orbit coupling", "program": "our DFT code", "known_error": "We have no test with 4f electrons held in the core, and in our tests on 54 other crystals with direct gaps over 1.2 eV, it missed the refractive index measured below the gap by 3% on average."}, "notes": ["The 4f electrons of Nd and Tm are held in the core, so every transition from or to them is missing, and the real crystal can absorb light below these onsets.", "The onsets share the error of HSE06's gap. In our tests on six semiconductors with 4f electrons in the core, HSE06's gap was narrower than the measured one, mostly an edge of absorption, by 0.35 eV on average and by up to 0.6.", "The remaining notes are on the crystal's structure and ground state.", "A real form can lie above another if it is made at high pressure or temperature. DFT can also misrank two forms, as r²SCAN puts rutile above anatase, and hcp Co above bcc.", "Nd and Tm are calculated as trivalent, with their 4f electrons held in the core, so those moments and levels are left out. Their PAW files are pslibrary's, regenerated with an added f projector that was set by agreement with VASP.", "Tm's empty 4f level may really lie below the conduction band, and narrow the gap."], "caution": "Some of these results are doubtful; see the notes after them.", "structure": {"cell": {"a": 10.987, "b": 3.937, "c": 21.419, "beta": 101.37}, "sites": [["Nd", "2e", 0.0888, 0.25, 0.3631], ["Nd", "2e", 0.2015, 0.25, 0.0372], ["Nd", "2e", 0.307, 0.25, 0.2332], ["Nd", "2e", 0.6953, 0.25, 0.2663], ["Tm", "2e", 0.031, 0.25, 0.8514], ["Tm", "2e", 0.1805, 0.25, 0.5456], ["Tm", "2e", 0.4466, 0.25, 0.9165], ["Tm", "2e", 0.5226, 0.25, 0.5876], ["S", "2e", 0.0363, 0.25, 0.2289], ["S", "2e", 0.1267, 0.25, 0.663], ["S", "2e", 0.2549, 0.25, 0.8235], ["S", "2e", 0.364, 0.25, 0.4645], ["S", "2e", 0.4533, 0.25, 0.1344], ["S", "2e", 0.4955, 0.25, 0.7198], ["S", "2e", 0.6434, 0.25, 0.0139], ["S", "2e", 0.6575, 0.25, 0.4013], ["S", "2e", 0.7486, 0.25, 0.6731], ["S", "2e", 0.7964, 0.25, 0.865], ["S", "2e", 0.9152, 0.25, 0.537], ["S", "2e", 0.9417, 0.25, 0.0554]], "relaxed_in": "r²SCAN", "starting_structure": "a calculated one from the Materials Project"}, "values": {"refractive_index_at_long_wavelengths": 2.58, "electronic_permittivity": 6.65, "refractive_index_at_589_nm": 2.78, "refractive_index_at_589_nm_by_polarisation": {"at 24° from c": 2.76, "along b": 2.78, "at 12° from a": 2.8}, "birefringence_at_long_wavelengths": 0.018, "birefringence_at_589_nm": 0.032, "abbe_number": null, "onset_of_direct_absorption_at_1_per_μm_eV": 2.27, "onset_above_band_gap_eV": 0.88, "onset_of_direct_absorption_at_10_per_μm_eV": 3.43, "direct_absorption_at_589_nm_per_μm": 0.55, "efficiency_of_an_ideal_solar_cell_0.5_μm_thick_by_direct_absorption_percent": 11.8}, "ground_state": {"method": "r²SCAN", "program": "our DFT code", "energy_above_hull_meV_per_atom": 8, "magnetic_order_without_4f_moments": "none"}, "notes_on_the_results": {"notes": ["Every transition is moved up by 0.45 eV, which makes the least direct gap 1.39 eV, as in HSE06. That is also its band gap.", "The transition across r²SCAN's least direct gap, at Γ, is forbidden or nearly so: its Kane energy 2|p|²/m is under 0.01 eV. The first transition at that point whose mean Kane energy is 1 eV or more lies 2.01 eV higher.", "Direct absorption that is under 1 per μm, but can still matter in a thick piece, begins at the least direct gap of 1.39 eV.", "Some polarisation reaches 1 per μm at 2.19 eV, and at 2.38 eV all of them do, a spread of 0.18 eV. The first polarisation lies at 8° from a and the last along b, 90° apart.", "Up to 8 eV, the mean ε₂, smoothed by 0.1 eV, has a peak of 11 at 6.3 eV.", "Light of 589 nm lies above the direct gap, so the index there is the real part of a complex one, which we haven't tested and which can change fast with the wavelength. The mean index rises by 0.1444 from 656 to 486 nm, for an Abbe number of 12.3, which doesn't count, since the crystal absorbs at or near those wavelengths.", "Sunlight (AM1.5G) offers 33.4 mA/cm² above the band gap of 1.39 eV, of which a film 500 nm thick on a mirror, with no reflection at its front, absorbs 12.1. With only the radiative loss of a perfect absorber with that gap, a film's efficiency would be 11.8%.", "The remaining notes are on the crystal's structure and ground state.", "The crystal lies 8 meV per atom above another structure of this formula, one built by analogy with a form of NdLuS₃, in space group Cmcm.", "At its size, the gap in r²SCAN is typically 20 to 40% too narrow, by our tests, and can be under half the real one."]}, "run_times": {"this_property": ["Our DFT code, HSE06 single point with band energies (40 atoms, 10 k-points, bands at 3 k-points): 11 min on 32 vCPUs (AMD EPYC).", "Our DFT code, r²SCAN single point with independent-particle optics (40 atoms, 42 k-points, 408 bands, k·p interpolation between the k-points): 2.6 min on 16 vCPUs (AMD EPYC).", "Our DFT code, r²SCAN single point with independent-particle optics (40 atoms, 42 k-points, 1 k-point for the optics, 137 empty bands): 50 s on 16 vCPUs (AMD EPYC).", "Together these used 6.6 vCPU-hours."]}}